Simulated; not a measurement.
{"formula": "Hg7InS6Cl5", "space_group": "P-1", "property": "an insulator's band gap by Slater's half-occupation idea, a semilocal stand-in for GW", "method": {"name": "the DFT-1/2 method, starting from the crystal as relaxed in r²SCAN+rVV10", "program": "VASP 6.6.1; Quantum ESPRESSO 7.5 for the free atoms' tabulated potentials", "run_in": "PBEsol-1/2", "in_general": "Ferreira, Marques and Teles's method (2008) adds to PBEsol the change in an atom's potential on losing half an electron, cut off to give the widest gap. It is self-consistent, without spin–orbit coupling. Against Tran and Blaha's measured gaps (2017), ours average 0.3 eV too wide for 32 semiconductors (at worst 1.0), and too narrow for five wide-gap oxides (0.5), seven wide-gap halides (1.0), and copper(I) oxide and halides (0.9). Quantum ESPRESSO's atomic code gives that change in the potential, and VASP the levels. Our own scripts trim the change, add it to the PAW data, choose the shells and radii, and find the band edges.", "caveats": ["Its base functional and its rule for d shells were kept here partly because the alternatives overshot measured gaps further, and this crystal may have been among those compared."]}, "values": {"band_gap_in_PBEsol-1/2_in_eV": 2.43, "excess_of_the_least_direct_gap_over_the_band_gap_in_PBEsol-1/2_in_eV": 0.04}, "structure": {"cell": {"a": 7.41, "b": 10.382, "c": 13.747, "alpha": 108.74, "beta": 104.99, "gamma": 93.9}, "sites": [["Hg", "1a", 0, 0, 0], ["Hg", "1h", 0.5, 0.5, 0.5], ["Hg", "2i", 0.0277, 0.3893, 0.663], ["Hg", "2i", 0.2147, 0.368, 0.9444], ["Hg", "2i", 0.2887, 0.1239, 0.5617], ["Hg", "2i", 0.3125, 0.7139, 0.9404], ["Hg", "2i", 0.3703, 0.9571, 0.23], ["Hg", "2i", 0.3762, 0.4589, 0.2306], ["In", "2i", 0.1185, 0.8624, 0.6763], ["S", "2i", 0.0432, 0.4995, 0.8512], ["S", "2i", 0.1292, 0.2899, 0.5064], ["S", "2i", 0.1307, 0.8324, 0.0657], ["S", "2i", 0.3609, 0.6249, 0.3924], ["S", "2i", 0.3672, 0.2696, 0.0732], ["S", "2i", 0.396, 0.9311, 0.6015], ["Cl", "2i", 0.0261, 0.9215, 0.3282], ["Cl", "2i", 0.1372, 0.2059, 0.2489], ["Cl", "2i", 0.2611, 0.6454, 0.6687], ["Cl", "2i", 0.3226, 0.9748, 0.8674], ["Cl", "2i", 0.4829, 0.3191, 0.8301]], "relaxed_in": "r²SCAN+rVV10", "starting_structure": "a measured one from the Crystallography Open Database"}, "notes_on_the_results": {"notes": ["Band gap in PBEsol-1/2, by VASP, on the structure that r²SCAN+rVV10 gave: 2.43 eV, indirect, from the zone-boundary point k = (0, 0.5, −0.5) to Γ. The least direct gap is 2.47 eV, at Γ. Here k is in the reciprocal axes of the conventional cell.", "In plain PBEsol, the valence top's projection on the atoms' orbitals is 67% S p and 17% Hg d. Cl 3p and Hg 5d each held at least a quarter of the top at a later stage, once another shell had been corrected. Half an electron was taken from each of S 3p, Cl 3p and Hg 5d.", "The radii were scanned on a coarser k-mesh, where plain PBEsol gives a gap of 1.48 eV. Each shell was scanned with the other kept shells corrected. With S 3p's potential cut off at 1.65, 1.93 and 2.25 Å, the gap is 2.30, 2.43 and 2.32 eV, against 1.55 without it, so 1.94 Å was taken, at the peak of a curve through those. With Cl 3p's potential cut off at 1.35, 1.58 and 1.85 Å, the gap is 2.42, 2.43 and 2.37 eV, against 2.04 without it, so 1.50 Å was taken, at the peak of a curve through those. With Hg 5d's potential cut off at 0.77, 0.89 and 1.05 Å, the gap is 2.41, 2.43 and 2.40 eV, against 2.26 without it, so 0.89 Å was taken.", "With the correction, the projection is 69% S p and 20% Hg d at the valence top, and 29% Hg s, 21% S s, 18% S p, 12% In s and 11% Hg d at the conduction bottom.", "Band gap in r²SCAN+rVV10 itself, by our DFT code in the ground state: 1.86 eV, indirect, from the zone-boundary point k = (0, 0.5, −0.5) to Γ."]}, "run_times": {"this_calculation": ["VASP, PBEsol-1/2 ground state and band-edge search, with the coarser runs that choose the correction (38 atoms, 12 k-points): 3.8 h on 16 vCPUs (Intel Xeon)."]}}